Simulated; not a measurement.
{"property": "adsorption energy", "adsorbate": "F", "adsorbate_name": "fluorine atom", "adsorbate_formula": "F", "surface": "bare monoclinic ZrO₂(001)", "series": ["Adsorption of single atoms on bare monoclinic ZrO₂(001), changing the element", "Adsorption of the radicals CH3, NH2, OH and F on bare monoclinic ZrO₂(001), changing the element", "Adsorption of F on monoclinic ZrO₂(001), changing how the surface is ended"], "definition": "The energy of the slab with one adsorbate, less those of the relaxed clean slab and the free adsorbate, so that a negative one means binding. It has no zero-point, thermal or spin–orbit term.", "method": "Plane-wave PAW DFT, with a dipole correction and Gaussian smearing of 0.01 eV, extrapolated to none. r²SCAN+rVV10 relaxed the slabs at a cutoff of 570 eV with the Γ point. rev-vdW-DF2, RPBE-D3, HSE06-D3 and ωB97M-V are self-consistent single points on those structures, at 510 eV (570 for ωB97M-V). D3 is the dftd3 library's, with zero damping for RPBE and Becke–Johnson damping for HSE06. The free adsorbate is in a box, at Γ. The DFT code's cutoffs are the middle of a smooth edge, and its single points have its search for lower electronic states. Its runs with the adsorbate are spin-polarised, with the total moment held.", "slab": "The slab was cut from the bulk crystal, with 4 trilayers, of which the lowest is held. Its back is bare and relaxed. Its cell has 64 O and 32 Zr, and one adsorbate on one side, which is 0.93 per nm².", "search": "The learned potential PET-MAD with D3 proposed poses from 64 starts and 8 further moves. DFT took a few steps in 5 trials, and went on to relax 3. The search didn't look for reactions with the surface or for sites beneath it, which may lie lower. Starts were put in contact, so a barrier may lie between the gas and a structure here.", "known_errors": "Against 25 measured energies of small molecules on bare MgO, TiO₂ and ZnO, r²SCAN+rVV10 passed our check. It missed them by 0.12 eV on average (20% of their mean), always binding too strongly, and changes between like cases by 0.08 eV (23%). The other methods' errors in the energies were 9% in rev-vdW-DF2, 17% in RPBE-D3, 24% in HSE06-D3 and 19% in ωB97M-V. None of those adsorbates had F, so this case counts as unchecked. In 76 adsorptions of molecules on silicon and, less often, its oxide and nitride, mostly weak ones, the mean differences from our values corrected to CCSD(T) were 8% (0.05 eV) for r²SCAN+rVV10, 10% for rev-vdW-DF2, 12% for ωB97M-V, 15% for RPBE-D3 and 17% for HSE06-D3. In 70 random cases, two searches that were at least as thorough as this one differed by over 0.05 eV in five (by up to 1.2 eV, or about 50%), and in a sixth only one of them found a minimum with the molecule whole. So a lower structure is missed in a few per cent or more. In 25 cases, 1.3 to 2 times the area moved the energy by 0.02 eV on average (1%), and 0.19 at most. In 27 cases on nine crystalline faces, a slab half as thick again moved it by 0.01 eV on average (1%) and 0.08 at most, but on rutile TiO₂(110) the thickness moved it by up to 0.3 eV (12%).", "notes": ["The energies here count from a higher, metastable form."], "adsorption_energy_eV": {"r²SCAN+rVV10": -3.74, "rev-vdW-DF2": -3.63, "RPBE-D3": -3.14, "HSE06-D3": -3.61, "ωB97M-V": -3.62}, "the_same_from_half_of_F2_eV": {"r²SCAN+rVV10": -2.88, "rev-vdW-DF2": -2.45, "RPBE-D3": -2.16, "HSE06-D3": -2.84, "ωB97M-V": -2.8}, "in_r²SCAN+rVV10": {"geometry": {"about": "A bond here is a distance within 0.4 Å of the sum of two covalent radii, or 0.3 Å with H.", "binding": "It is bonded to 2 Zr of the surface. Within the slab 1 Zr–O bond opened and 1 Zr–O bond formed.", "bonds_to_the_surface": {"adsorbate F to surface Zr (which had bonds to 5 O)": {"ang": [2.03], "bond_index_ICOBI": [0.55]}, "adsorbate F to surface Zr (which had bonds to 6 O)": {"ang": [2.37], "bond_index_ICOBI": [0.22]}}, "height_of_its_lowest_F_over_the_outermost_O_ang": 0.42, "largest_move_in_the_slab_but_for_H_ang": {"O": 1.87}, "shortest_distance_to_its_periodic_images_ang": 10.26}, "parts_of_the_energy_eV": {"straining_the_slab": 2.18, "joining_the_two_in_those_shapes": -5.92}, "rVV10's_term_within_the_whole_eV": -0.1, "bader_charges_e": {"net_on_the_adsorbate's_atoms": -0.76, "at_its_closest_bonds_before_and_after": {"surface Zr (which had bonds to 5 O)": [2.61, 2.63], "surface Zr (which had bonds to 6 O)": [2.63, 2.67]}}, "shift_of_the_vacuum_level_on_adsorption_eV": 0.28, "moments_muB": {"free_adsorbate": 1.0, "clean_slab": 0.0, "slab_with_the_adsorbate": 1.0, "of_which_on_the_adsorbate_by_hirshfeld": 0.0, "largest_on_an_atom_of_the_slab": {"O": 0.83}}, "vibrations": {"about": "Harmonic and unscaled. The slab is fixed but for atoms bonded to the adsorbate (unless 6.5 or more times as heavy as their partner), so some modes are partly the slab's. The zero-point change is with all of it fixed. The adsorbed list has only modes with over 12% of their kinetic energy on the adsorbate. Modes against the surface are rough, and those under 100 cm⁻¹ aren't listed.", "adsorbed_per_cm": [509], "change_of_zero_point_energy_on_adsorption_eV": 0.05}, "other_relaxed_structures": [{"binding": "It is bonded to 1 Zr of the surface. Within the slab 1 Zr–O bond opened and 1 Zr–O bond formed.", "closest_bonds": ["adsorbate F to surface Zr (which had bonds to 5 O), 1.94 Å"], "energy_from_the_same_zero_eV": -3.69}], "structure": {"about": "In Å, from the slab's nearest atom, with z along the outward normal.", "cell_ang": [[10.255, 0.0, 0.0], [0.0, 10.464, 0.0], [0.0, 0.0, 27.0]], "adsorbate": ["F -0.42 -1.59 1.19"], "nearest_atoms_of_the_slab": ["Zr 0.00 0.00 0.00", "Zr -1.85 -2.82 -0.24", "O -0.38 -1.64 -1.32", "O -0.91 -4.32 0.85", "O -3.18 -1.49 0.47", "O -1.04 1.31 0.94", "O 1.70 -3.94 -0.62", "O 1.57 1.06 -0.63", "O -0.86 0.88 -1.71", "O -0.61 -4.37 -1.77", "O 3.81 -1.37 0.79"]}}, "orbital_levels_from_the_vacuum_eV": {"about": "A thin slab's edges differ from a thick crystal's, and may be those of either face. An empty level within 1.2 eV of the vacuum is left out.", "r²SCAN+rVV10": {"clean_slab_over_the_whole_zone": {"highest_filled": -7.34, "lowest_empty": -3.36}, "free_adsorbate": {"highest_filled": -10.74, "lowest_empty": -8.07}, "with_the_adsorbate_on_the_mesh": {"highest_filled": -7.63, "lowest_empty": -6.64, "shares_of_those_on_the_adsorbate": [0.0, 0.0]}}, "HSE06": {"clean_slab_over_the_whole_zone": {"highest_filled": -8.05, "lowest_empty": -2.99}, "free_adsorbate": {"highest_filled": -12.13, "lowest_empty": -7.11}, "with_the_adsorbate_on_the_mesh": {"highest_filled": -8.34, "lowest_empty": -6.04, "shares_of_those_on_the_adsorbate": [0.0, 0.0]}}}, "runs_below": "They are those on the slab with its adsorbate, and any that ran out of memory. The references' had like inputs, and are left out with their warnings. The first steps were stopped after six on purpose, which the DFT code can call a failure.", "run_times": ["search for poses with the learned potential PET-MAD-S 1.6.0 and D3 (97 atoms): 566 s on 16 vCPUs (AMD EPYC).", "r²SCAN+rVV10 first steps from several poses in the DFT code, 2 runs (97 atoms): 164 to 969 s each on 8 vCPUs (AMD EPYC).", "r²SCAN+rVV10 relaxation, 3 runs (97 atoms): 141 to 271 s each on 8 vCPUs (AMD EPYC, Intel Xeon).", "r²SCAN+rVV10 forces at displaced structures, for vibrations, in the DFT code (97 atoms): 1,153 s on 8 vCPUs (AMD EPYC).", "r²SCAN+rVV10 single point, 2 runs (97 atoms): 119 to 365 s each on 8 vCPUs (AMD EPYC).", "rev-vdW-DF2 and RPBE single points (97 atoms): 249 s on 8 vCPUs (AMD EPYC).", "HSE06 single point (97 atoms): 22 s on one H200.", "ωB97M-V single point (97 atoms): 87 s on one H200."]}